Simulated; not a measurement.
{"material": "amorphous SiO₂/largely crystalline HfO₂ with an oxide layer of 75% Li and 25% Ta", "family": "dipole layers between amorphous silica and largely crystalline hafnia", "design": {"dopant": "Ta", "codopant": "Li", "share": 75}, "added_cations_1e14_per_cm2": {"Li": 5.44, "Ta": 1.81}, "method": "Learned potentials made this structure. NEP89 quenched the two films, and PET-MAD relaxed them, and then, with every mass set to 25 u, melted the middle of the stack at 5000 K, held it at 3200 K for 4.5 ps, cooled it to 1400 K in 9 ps and then to 100 K, and relaxed it. r²SCAN at 500 eV (PAW, Γ point, dipole correction) then relaxed it for up to 12 steps, towards 0.12 eV/Å. Atoms tagged 0 stayed where the potentials put them, and those tagged 2 moved as one body. The undoped stacks' and crystalline oxides' values were calculated beforehand in the DFT code, with the same PAW files. A threshold shift is the vacuum step of a blank, which is the same stack with a layer of HfO₂, less this stack's.", "check_against_measurements": "This method missed its check: for six elements, differences between mean shifts were 0.32 V off, where 0.25 was allowed and predicting no change gives 0.44. That supports a large change's direction, and not its size. The other quantities are unchecked. No measured shift was compared for Li.", "limits": "There is no silicon channel, gate metal or fixed charge, and the layer was put at the interface by hand. The potentials have no explicit long-range electrostatics. PET-MAD's energies favour large dipoles more than r²SCAN's do, so it probably exaggerates differences between layers. The slab's free faces can set its gap. The melt's height is fixed by an assumed volume for each oxide, which the added thickness mostly repeats.", "note": "This is one small glass. Its step scatters from glass to glass by 0.6 to 1.2 V, depending on the layer, so only the mean of many is a prediction. A state's shares are as the DFT code divides it among the atoms, and another division would give other shares.", "zero_of_the_shifts": "The blank only adds HfO₂ to HfO₂, which should shift nothing, yet its vacuum step lies 0.26 ± 0.05 V from that of the stack with no layer, for an unknown cause. So the zero of these shifts is unsure by about that much, and those from the blank were mostly more negative than the measured ones.", "threshold_shift_of_all_cells_V": {"mean": -0.899, "standard_error": 0.077, "cells": 127, "mean_from_the_stack_with_no_layer": -0.644}, "r2SCAN": {"vacuum_step_hafnia_less_silica_eV": -1.804, "slab_gap_eV": 3.215, "highest_filled_state_shares": {"O": 0.93, "Si": 0.04, "Hf": 0.0, "Li": 0.02, "Ta": 0.0}, "lowest_empty_state_shares": {"O": 0.43, "Si": 0.0, "Hf": 0.56, "Li": 0.0, "Ta": 0.0}, "threshold_shift_V": 0.129, "largest_force_left_eV_per_angstrom": 0.119, "dopants": {"Li": {"effective_coordination_number": 2.88, "oxygen_bond_angstrom": 2.007, "share_of_its_oxygens_on_Si": 0.25, "share_of_its_oxygens_on_Hf": 0.81}, "Ta": {"effective_coordination_number": 5.36, "oxygen_bond_angstrom": 1.979, "share_of_its_oxygens_on_Si": 0.25, "share_of_its_oxygens_on_Hf": 0.67}}, "Si_O_Si_bridges": 42, "oxygens_on_one_Si": 12, "O_O_bonds": 0}, "structure_from_the_learned_potentials": {"cell_angstrom": [10.5, 10.5, 28.0], "elements": "O O O Si O O O Si Si Si O O O O Si O O O O O O O O O O Si Si O O O Si Si O Si O O Si O O O Si Si Si O Si O O Si O O O O O O O O Si O Si O O Si Si O Si O Si Si O Si O O O Hf O O Hf O O Hf O O O Hf O O Hf Hf Hf O O Hf Hf O O O Hf Hf O O O O O O O Hf O Hf Hf Hf O O O O O O O Hf O O Hf O O Hf O Hf O O O Hf Hf O Hf O O O O O O O O Hf Hf O Li O Ta O O Ta O Li Li O Li Li O O Li O", "tags": "1001110110101101100000101001101011100010000010100111001000101100001101112212211111121222211122112122221221111212122211112211211111112121122221211111111111111111", "positions_angstrom": [[3.739, 3.586, 10.639], [8.244, 7.063, 5.082], [1.873, 1.411, 6.901], [0.033, 2.418, 12.188], [7.284, 2.235, 11.592], [2.687, 6.407, 10.024], [1.326, 9.439, 7.17], [6.881, 6.076, 10.787], [0.094, 3.058, 9.29], [7.905, 9.722, 8.377], [3.977, 2.973, 13.092], [9.821, 8.393, 6.36], [5.343, 9.112, 14.771], [1.548, 3.046, 12.22], [4.308, 3.884, 6.29], [1.725, 9.464, 12.1], [1.71, 3.407, 9.129], [9.495, 9.501, 8.706], [7.973, 9.884, 5.166], [5.726, 4.216, 5.566], [7.394, 2.097, 5.434], [3.8, 10.243, 7.395], [6.48, 1.633, 16.147], [7.485, 3.846, 7.483], [7.29, 5.694, 9.268], [7.238, 3.66, 5.87], [0.405, 1.994, 6.65], [9.122, 9.454, 11.967], [7.804, 7.368, 11.129], [1.698, 5.361, 7.637], [7.739, 8.962, 11.284], [2.68, 9.256, 8.018], [10.312, 2.171, 10.603], [2.764, 9.964, 10.966], [7.56, 10.493, 14.344], [7.784, 0.582, 7.496], [1.443, 4.853, 6.106], [3.001, 4.612, 5.596], [6.989, 3.401, 13.98], [8.394, 4.509, 5.092], [8.338, 4.94, 8.341], [3.43, 1.327, 7.29], [1.965, 6.646, 8.576], [0.536, 7.417, 8.633], [6.17, 9.984, 13.702], [4.382, 4.26, 7.894], [9.553, 4.315, 9.274], [0.031, 8.687, 7.762], [7.431, 8.528, 7.338], [2.196, 9.894, 9.453], [5.31, 6.504, 10.736], [6.515, 9.262, 12.304], [0.649, 3.451, 6.013], [0.347, 5.81, 5.303], [7.261, 9.694, 9.871], [4.195, 2.248, 6.203], [9.213, 5.822, 5.618], [9.158, 5.789, 7.245], [7.691, 3.453, 12.478], [9.852, 1.128, 5.77], [3.778, 1.211, 15.512], [7.795, 0.678, 15.793], [8.248, 0.815, 5.942], [3.086, 7.684, 7.957], [8.273, 8.459, 5.923], [10.147, 2.132, 8.045], [3.849, 7.159, 10.982], [3.386, 3.439, 9.069], [3.798, 1.894, 8.762], [3.079, 2.646, 11.828], [3.948, 8.817, 10.831], [3.379, 6.961, 12.488], [9.148, 1.061, 20.643], [5.224, 9.897, 21.344], [1.326, 4.555, 17.004], [3.95, 2.755, 22.541], [5.423, 6.218, 21.031], [0.187, 7.59, 13.305], [9.444, 7.923, 20.156], [2.085, 4.232, 18.884], [9.893, 9.446, 14.995], [1.207, 0.712, 16.69], [8.819, 5.916, 18.352], [2.844, 7.78, 22.287], [6.148, 7.6, 17.351], [1.056, 4.431, 20.848], [5.317, 2.685, 21.001], [7.778, 1.018, 22.179], [0.386, 6.427, 20.831], [0.076, 1.032, 13.022], [8.266, 1.911, 18.422], [5.234, 2.419, 14.494], [2.604, 4.434, 22.15], [3.404, 9.735, 22.736], [8.975, 3.926, 20.386], [7.077, 6.846, 19.988], [10.485, 2.629, 21.108], [3.139, 0.815, 17.252], [6.023, 8.166, 21.832], [6.872, 6.005, 22.528], [3.81, 4.338, 20.505], [6.338, 4.403, 20.624], [3.669, 7.08, 15.462], [8.738, 9.539, 22.141], [1.149, 8.375, 21.378], [0.732, 9.104, 16.572], [3.239, 2.677, 18.043], [4.969, 3.868, 17.553], [8.023, 3.971, 18.543], [7.999, 7.639, 21.702], [2.728, 9.08, 17.382], [9.146, 2.688, 22.66], [4.897, 10.328, 17.735], [1.473, 2.764, 22.713], [1.574, 6.189, 22.592], [1.128, 0.772, 21.172], [9.159, 1.512, 15.846], [7.844, 7.908, 18.355], [1.787, 5.407, 14.213], [9.36, 5.667, 15.341], [10.235, 9.868, 20.579], [3.877, 7.808, 20.629], [1.192, 7.03, 16.215], [4.669, 8.529, 16.513], [6.161, 0.075, 22.918], [2.81, 5.323, 15.855], [10.368, 10.182, 18.568], [6.748, 4.545, 17.145], [5.257, 0.742, 13.303], [6.655, 0.625, 18.435], [2.104, 7.394, 13.883], [4.326, 3.933, 15.658], [7.91, 4.331, 22.026], [3.704, 5.35, 17.937], [6.441, 0.956, 20.614], [1.264, 6.199, 19.039], [9.409, 3.505, 12.744], [6.671, 2.77, 22.509], [9.302, 6.064, 22.038], [3.827, 0.958, 20.665], [4.029, 6.046, 22.55], [10.124, 1.674, 17.611], [2.703, 1.154, 22.312], [0.735, 2.655, 19.087], [3.163, 0.125, 14.101], [9.526, 3.796, 17.268], [0.058, 9.601, 13.236], [3.184, 1.013, 11.396], [7.007, 9.416, 19.48], [10.198, 5.845, 16.955], [1.839, 9.291, 14.672], [8.082, 4.025, 15.52], [5.954, 1.097, 11.412], [9.585, 7.852, 17.128], [2.711, 7.588, 18.871], [10.4, 5.239, 13.662], [7.277, 4.929, 11.843], [5.789, 2.586, 18.886], [9.31, 7.571, 14.87], [7.719, 10.06, 17.013]]}, "structure_after_r2SCAN": {"cell_angstrom": [10.5, 10.5, 28.0], "elements": "O O O Si O O O Si Si Si O O O O Si O O O O O O O O O O Si Si O O O Si Si O Si O O Si O O O Si Si Si O Si O O Si O O O O O O O O Si O Si O O Si Si O Si O Si Si O Si O O O Hf O O Hf O O Hf O O O Hf O O Hf Hf Hf O O Hf Hf O O O Hf Hf O O O O O O O Hf O Hf Hf Hf O O O O O O O Hf O O Hf O O Hf O Hf O O O Hf Hf O Hf O O O O O O O O Hf Hf O Li O Ta O O Ta O Li Li O Li Li O O Li O", "tags": "1001110110101101100000101001101011100010000010100111001000101100001101112212211111121222211122112122221221111212122211112211211111112121122221211111111111111111", "positions_angstrom": [[3.733, 3.598, 10.63], [8.244, 7.063, 5.082], [1.873, 1.411, 6.901], [0.045, 2.412, 12.176], [7.313, 2.256, 11.545], [2.694, 6.41, 10.025], [1.326, 9.439, 7.17], [6.894, 6.086, 10.776], [0.095, 3.063, 9.281], [7.905, 9.722, 8.377], [3.996, 2.981, 13.074], [9.821, 8.393, 6.36], [5.322, 9.123, 14.744], [1.558, 3.037, 12.228], [4.308, 3.884, 6.29], [1.749, 9.456, 12.088], [1.709, 3.413, 9.117], [9.495, 9.501, 8.706], [7.973, 9.884, 5.166], [5.726, 4.216, 5.566], [7.394, 2.097, 5.434], [3.8, 10.243, 7.395], [6.48, 1.634, 16.121], [7.485, 3.846, 7.483], [7.291, 5.703, 9.26], [7.238, 3.66, 5.87], [0.405, 1.994, 6.65], [9.124, 9.457, 11.948], [7.811, 7.38, 11.107], [1.698, 5.361, 7.637], [7.736, 8.969, 11.275], [2.68, 9.256, 8.018], [10.33, 2.17, 10.595], [2.784, 9.968, 10.954], [7.561, 10.477, 14.34], [7.784, 0.582, 7.496], [1.443, 4.853, 6.106], [3.001, 4.612, 5.596], [7.004, 3.399, 13.951], [8.394, 4.509, 5.092], [8.338, 4.94, 8.341], [3.43, 1.327, 7.29], [1.965, 6.646, 8.576], [0.536, 7.417, 8.633], [6.168, 9.991, 13.688], [4.382, 4.26, 7.894], [9.555, 4.319, 9.272], [0.031, 8.687, 7.762], [7.431, 8.528, 7.338], [2.197, 9.905, 9.451], [5.322, 6.499, 10.731], [6.513, 9.266, 12.294], [0.649, 3.451, 6.013], [0.347, 5.81, 5.303], [7.255, 9.701, 9.867], [4.195, 2.248, 6.203], [9.213, 5.822, 5.618], [9.158, 5.789, 7.245], [7.709, 3.462, 12.451], [9.852, 1.128, 5.77], [3.782, 1.228, 15.516], [7.795, 0.675, 15.782], [8.248, 0.815, 5.942], [3.086, 7.684, 7.957], [8.273, 8.459, 5.923], [10.147, 2.132, 8.045], [3.866, 7.162, 10.968], [3.384, 3.436, 9.062], [3.798, 1.894, 8.762], [3.088, 2.651, 11.816], [3.961, 8.817, 10.808], [3.412, 6.971, 12.479], [9.103, 1.068, 20.626], [5.179, 9.905, 21.327], [1.319, 4.573, 17.001], [3.905, 2.762, 22.525], [5.378, 6.226, 21.014], [0.215, 7.585, 13.278], [9.401, 7.932, 20.137], [2.064, 4.234, 18.875], [9.895, 9.419, 14.969], [1.201, 0.698, 16.699], [8.81, 5.907, 18.341], [2.799, 7.788, 22.271], [6.142, 7.617, 17.345], [1.011, 4.438, 20.832], [5.272, 2.692, 20.984], [7.733, 1.026, 22.162], [0.341, 6.435, 20.814], [0.074, 1.028, 13.012], [8.278, 1.908, 18.4], [5.244, 2.441, 14.482], [2.559, 4.441, 22.134], [3.36, 9.743, 22.72], [8.928, 3.93, 20.371], [7.034, 6.847, 19.969], [10.44, 2.637, 21.091], [3.133, 0.815, 17.248], [5.978, 8.174, 21.816], [6.827, 6.013, 22.512], [3.765, 4.346, 20.489], [6.293, 4.411, 20.607], [3.667, 7.093, 15.464], [8.693, 9.547, 22.125], [1.104, 8.383, 21.362], [0.722, 9.097, 16.548], [3.225, 2.678, 18.038], [4.953, 3.873, 17.549], [8.013, 3.962, 18.512], [7.954, 7.647, 21.686], [2.727, 9.082, 17.352], [9.101, 2.696, 22.644], [4.895, 10.338, 17.732], [1.428, 2.771, 22.696], [1.529, 6.197, 22.575], [1.083, 0.78, 21.156], [9.156, 1.515, 15.823], [7.84, 7.907, 18.351], [1.828, 5.418, 14.193], [9.38, 5.663, 15.3], [10.19, 9.876, 20.563], [3.832, 7.816, 20.613], [1.186, 7.032, 16.191], [4.677, 8.545, 16.495], [6.116, 0.083, 22.902], [2.809, 5.343, 15.852], [10.336, 10.182, 18.562], [6.732, 4.542, 17.126], [5.28, 0.767, 13.291], [6.654, 0.634, 18.426], [2.131, 7.406, 13.862], [4.322, 3.94, 15.655], [7.865, 4.339, 22.01], [3.699, 5.353, 17.941], [6.396, 0.964, 20.598], [1.254, 6.215, 19.038], [9.425, 3.503, 12.73], [6.626, 2.778, 22.492], [9.257, 6.072, 22.022], [3.782, 0.966, 20.648], [3.984, 6.054, 22.533], [10.124, 1.679, 17.58], [2.658, 1.162, 22.295], [0.701, 2.665, 19.074], [3.169, 0.152, 14.086], [9.514, 3.807, 17.233], [0.07, 9.594, 13.211], [3.2, 1.016, 11.393], [7.031, 9.427, 19.473], [10.185, 5.843, 16.924], [1.842, 9.306, 14.647], [8.08, 4.044, 15.491], [5.968, 1.129, 11.381], [9.577, 7.837, 17.111], [2.688, 7.602, 18.84], [10.454, 5.232, 13.62], [7.31, 4.951, 11.841], [5.795, 2.588, 18.868], [9.32, 7.547, 14.802], [7.723, 10.071, 17.006]]}, "run_times": ["melt and quench of 2 cells with the learned potential PET-MAD, 64 runs (160 atoms): 2,686 to 5,239 s each on 4 vCPUs (AMD EPYC, Intel Xeon).", "r²SCAN relaxation, 127 runs (160 atoms): 99 to 911 s each on 16 vCPUs (AMD EPYC, Intel Xeon).", "HSE06 single point, 3 runs (160 atoms): 622 to 738 s each on 16 vCPUs (Intel Xeon)."]}